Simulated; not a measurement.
{"formula": "ScRh3Si7", "space_group": "R-3c", "property": "relaxed structure and formation energy", "method": {"name": "r²SCAN", "program": "dft", "known_error": "On alloys and other crystals with few anions or none in our tests, it missed measured formation enthalpies by 0.05 eV per atom and volumes by 1.5% on average. Its competing phases and elements may have used one too. Put on one zero, their energies agreed within 0.13 meV per atom in nine of ten, but about one magnetic run in fifty ended in another state."}, "notes": ["A learned potential took the relaxation's first steps, and DFT finished it. No distortion of lower symmetry was looked for, except any that an order of spins or orbitals brings, so the crystal may be unstable against one.", "The hull is built from a list of measured and predicted phases of these elements, in the same method. Most of those were relaxed by a learned potential and then loosely by DFT, which in a few left the potential's cell as it was.", "In our tests the cohesive energies of 22 transition metals missed by 0.4 eV per atom on average, and a compound carries its elements' errors in proportion.", "The states at the Fermi level are averaged over about 0.1 eV.", "A label such as Si1 counts that element's sites, in the structure's order.", "The formation energy is relative to hcp Sc (ferromagnetic in r²SCAN, unlike the real metal; the moments lower it by about 40 meV per atom), fcc Rh and diamond Si.", "Our list of phases has no other structure of this formula, so none was compared."], "values": {"formation_energy_eV_per_atom": -0.657, "energy_above_hull_meV_per_atom": 2, "cohesive_energy_eV_per_atom": 5.48, "band_gap_eV": 0.0, "states_at_fermi_level_per_eV_per_atom": 0.13, "unenhanced_sommerfeld_coefficient_mJ_per_K2_per_mol_of_atoms": 0.3, "density_g_per_cm3": 5.69, "volume_Å3_per_atom": 14.59, "magnetic_order": "none", "dimensions_of_bonding": 3, "is_polar": false, "nearest_neighbours_Å": {"Rh–Si": 2.42, "Sc–Rh": 3.03}, "neighbours": {"Sc": "6 Rh at 3.03 Å and 12 Si (6 at 3.06 and 6 at 3.16 Å)", "Rh": "7 Si (4 at 2.42, 1 at 2.43 and 2 at 2.48 Å) and 2 Sc at 3.03 Å", "Si1": "3 Rh at 2.43 Å and 6 Si at 2.67 Å", "Si2": "3 Rh (2 at 2.42 and 1 at 2.48 Å), 5 Si at 2.56 to 2.73 Å and 2 Sc at 3.06 and 3.16 Å"}, "lowest_mixture_of_other_formulas": [{"formula": "Rh3Si4", "space_group": "Pnma", "share_of_atoms": 0.424, "formation_energy_eV_per_atom": -0.739, "structure_is_from": "the Materials Project"}, {"formula": "ScRhSi2", "space_group": "Pnma", "share_of_atoms": 0.364, "formation_energy_eV_per_atom": -0.95, "structure_is_from": "the Materials Project"}, {"formula": "Si", "share_of_atoms": 0.212}], "energy_above_that_mixture_meV_per_atom": 2}, "measured": ["Measured at an unlisted temperature: a = 7.506 Å and c = 19.691 Å (Chabot et al., Acta Crystallographica B 37, 671, 1981; COD 2106276). The relaxed volume is 0.3% larger. In the measured cell, the relaxed fractional coordinates put every atom within 0.03 Å of its measured place.", "Measured: density 5.706 g/cm³ (from lattice constants, X-ray diffraction).", "Measured: volume 14.56 Å³/atom (diffraction)."], "structure": {"cell": {"a": 7.528, "c": 19.627}, "sites": [["Sc", "6b", 0, 0, 0], ["Rh", "18e", 0.3227, 0, 0.25], ["Si", "6a", 0, 0, 0.25], ["Si", "36f", 0.0115, 0.2016, 0.1366]], "relaxed_in": "r²SCAN", "before_relaxation": {"source": "a measured one from the Crystallography Open Database", "space_group": "R-3c", "cell": {"a": 7.506, "c": 19.691}, "sites": [["Sc", "6b", 0, 0, 0], ["Rh", "18e", 0.3223, 0, 0.25], ["Si", "6a", 0, 0, 0.25], ["Si", "36f", 0.0119, 0.2047, 0.1365]]}}, "notes_on_the_results": {"notes": ["The relaxed crystal is itself among the listed phases, one from the Materials Project, and the Materials Project or the COD lists a sample in its space group.", "No lower state came from starting with parallel spins."]}, "run_times": {"relaxation_and_ground_state": ["r²SCAN single point, 2 runs (22 atoms): 12 s (100 k-points, light settings) and 15 s (3×3×3 k-mesh, spin-polarised) on 4 vCPUs.", "r²SCAN single point, 3 runs (22 atoms): from 7 s to 9 s (both of those: 100 k-points, spin-polarised, light settings) on 16 vCPUs (AMD EPYC), summing to 24 s.", "r²SCAN relaxation (22 atoms, 5×5×5 k-mesh, 5 steps): 8 s on 16 vCPUs (AMD EPYC).", "r²SCAN single point with band energies (22 atoms, 162 k-points, bands at 101 k-points): 16 s on 16 vCPUs (AMD EPYC).", "Together these used 15 vCPU-minutes."]}}